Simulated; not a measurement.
{"formula": "Nd3NiAlS7", "space_group": "P6_3", "property": "altermagnetism and spin splitting", "method": {"name": "r²SCAN", "program": "our DFT code", "known_error": "Its classing of a given order agreed with a second analysis for all 137 antiferromagnets in our tests, and r²SCAN overstated the largest splitting by 40% in the one metal that we set against photoemission (Yang et al., arXiv:2405.12575)."}, "notes": ["These values belong to the calculated collinear order, which may well not be the real one, and another order would have others.", "A mean splitting is over a k-mesh with points where symmetry allows no splitting, which in our tests made it typically 5% too low, and can hide most of a small one.", "The class leaves out the moments of the 4f electrons that are held in the core, and so holds only while those have no order of their own.", "The remaining notes are on the crystal's structure and ground state.", "Nd is calculated as trivalent, with its 4f electrons held in the core, so their moment and levels are left out. Its PAW file is pslibrary's, regenerated with an added f projector that was set by agreement with VASP.", "r²SCAN can choose the wrong magnetic order, or give one to a crystal that really has none."], "caution": "Some of these results are doubtful; see the notes after them.", "structure": {"cell": {"a": 9.877, "c": 6.203}, "sites": [["Nd", "6c", 0.1538, 0.3759, 0], ["Ni", "2a", 0, 0, 0.3219], ["Al", "2b", "1/3", "2/3", 0.4237], ["S", "2b", "1/3", "2/3", 0.7821], ["S", "6c", 0.0952, 0.2264, 0.5834], ["S", "6c", 0.0943, 0.5709, 0.2787]], "relaxed_in": "r²SCAN", "starting_structure": "a calculated one from the Materials Project"}, "values": {"is_altermagnet_without_4f_moments": true, "largest_spin_moment_within_a_sphere_without_4f_moments_μB": 1.39, "wave_type": "g", "mean_splitting_in_the_top_1_eV_of_filled_states_eV": 0.019, "mean_splitting_in_the_bottom_1_eV_of_empty_states_eV": 0.008, "largest_splitting_in_those_filled_states_eV": 0.086, "is_clearly_below_other_sorts_of_order": false, "best_other_order_less_best_altermagnet_meV_per_magnetic_atom": 0.0}, "ground_state": {"method": "r²SCAN", "program": "our DFT code", "energy_above_hull_meV_per_atom": 0, "magnetic_order_without_4f_moments": "antiferromagnetic"}, "notes_on_the_results": {"notes": ["In the calculated order, spins are opposed in all of the Ni–Ni pairs at 3.10 Å. The real crystal's pattern can be another.", "It is an altermagnet, of g-wave type. No translation or inversion takes one spin's atoms to the other's, but a sixfold screw rotation does. So the two spins' bands are split, with a sign that changes across four surfaces through Γ. Of the orders that were searched, the best that isn't an altermagnet lies within 0.5 meV per Ni of it, which is too close to rank. That compares the best order of each sort on the structure and k-points of the search's rougher runs, and so leaves out what each gains by relaxing. The two oppose about the same shares of the near pairs of spins, so a list of orders by those shares may show them as one. An order that alternates from cell to cell is no altermagnet. For each of the 3 distinct ways to double the cell, the one that is most like this order was also run, with no atom moved from this order's own relaxed structure. The lowest of those, which alternates across the (100) planes, lies within 0.5 meV per Ni of it, which is too close to rank. The energy that is given for the best other order counts the lowest of the doubled cells too.", "The splittings leave out spin–orbit coupling, and are between each band and the same band of the other spin at its k-point. The largest splitting found in the top 1 eV of the filled states is 0.086 eV, between −0.25 and −0.16 eV from the valence top, at a point near k = (0.27, 0, 0.29). Bands are paired in order of energy, which understates a splitting where they cross. Here k is in the reciprocal axes of the conventional cell.", "The remaining notes are on the crystal's structure and ground state.", "Without a U, the gap in r²SCAN of a compound with moments on an open d shell can be several times too narrow."]}, "run_times": {"this_property": ["Our DFT code, r²SCAN single point, 4 runs (spin-polarised): from 30 s (24 atoms, 96 k-points) to 1.8 min (48 atoms, 48 k-points) on 16 vCPUs (AMD EPYC), summing to 4.1 min."]}}